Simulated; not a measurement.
{"pair": "Sn–W", "atomic_numbers": [50, 74], "series": ["Short-range repulsion between Sn and another atom", "Short-range repulsion between W and another atom"], "about": "The energy of two neutral atoms as they're pushed together, over that of the separate atoms in the same method. It sets how an ion scatters and slows in plasma etching, sputtering and implantation. Each value is that of the lowest electronic state found with the nuclei at rest. A real collision can be too fast to stay in that state, and can eject electrons, and in a solid the neighbours change the last few eV.", "method": "All-electron calculations in PySCF, spin-unrestricted, with scalar relativity (spin-free X2C), Gaussian nuclei, density fitting and no spin–orbit coupling. The basis is Dyall's uncontracted all-electron triple-zeta one, to which we added even-tempered diffuse functions, and d and f functions in its gaps. It has no counterpoise correction. Of the functionals, r²SCAN is the main one, and only ωB97M-V has a term for dispersion.", "search": "At each distance r²SCAN searched the spins and the numbers of filled σ, π, δ and φ orbitals, in the like double-zeta basis, with real orbitals and the symmetry C2v. It moved one electron at a time, tried the neighbouring distances' configurations and orbitals, and tried opposite spins on the two atoms. The other methods ranked up to twelve of its configurations within 2 eV of its lowest, in that basis. Its own lowest few and each of theirs were then run in the triple-zeta basis, where each method gives its lowest. They all start from r²SCAN's orbitals, so they can miss a state that it puts higher or lacks, as where Hartree–Fock would part the two spins further, or slide into another of the same symmetry. No solution's stability was tested, so one may be a saddle point, and too high. For each free atom, up to eight within 2 eV were run in every method. A d-block atom was also run from every high-spin filling of its s and d orbitals, and of their hybrids. Under about 100 eV, Hartree–Fock then made a like search of its own for the pair, and gives the lower of its two results. MP2 and CCSD(T) weren't run on that search's states.", "correlated_methods": "CCSD(T) is unrestricted MP2 in the triple-zeta basis, plus the difference between CCSD(T) and MP2 in the double-zeta one, without its highest empty orbitals. For the pair it's the lowest over the configurations that are lowest in r²SCAN, ωB97M-V or MP2. A run with an amplitude over 0.6 has broken down, and isn't counted, for the pair or for an atom. CCSD(T) also needs the same Hartree–Fock determinant in both bases. So under 100 eV it isn't given where a jump in the difference between their MP2 correlation energies suggests otherwise, as at about 0.2% of points. MP2 and CCSD(T) correlate the outer 40 of the 124 electrons, and are given only at distances where a gap still lies between those and the rest. In MP2 tests of four heavy pairs that freeze shallow shells, that raised the repulsion by up to 4% at 20 to 110 eV, and by up to 16% at a few eV.", "formulas": "ZBL, Kr–C and Molière aren't calculations of this pair. They're the general screened Coulomb formulas that simulators of sputtering and implantation use, with the last two on Firsov's screening length, as in SDTrimSP's manual (Mutzke et al., report IPP 2019-02).", "numerical_checks": "A sample of 89 pairs was searched again, about twice as widely. Atoms with open d shells are the hardest to search, and there is one such atom in 39 of those pairs, and two in 14. Of the sample's 1845 distances, the second search was over 0.05 eV lower at 5 (at worst by 0.08 eV, for Mg–La at 2.2 Å, or 4% of its energy of 2.11 eV), and the first at 4 (at worst by 0.12 eV, for Br–Zr at 2 Å, or 7.1% of its energy of -1.67 eV). At 24 test geometries of 12 pairs, a much finer grid, exact integrals on the same density, and dropping fewer nearly dependent functions each moved r²SCAN's repulsion by at most 0.004 eV, and at most 0.7%.", "lab_check": "This sort of pair hasn't been checked against measurements, which we have only for pairs of noble gases. Pairs of noble gases missed our check against 26 curves of 14 pairs, which were fitted to the scattering of fast beams between 1954 and 1974, and mostly come from one review (Leonas, Sov. Phys. Usp. 15, 266 (1973)). At the middles of those curves, from 0.4 to 78 eV, r²SCAN's closest approach is off by a mean 5.4% (the mark was 5%, the signed mean is +3.7% and the worst 13%), CCSD(T)'s by 5.4% and the ZBL formula's by 9.7%. In its changes between pairs, of a mean 0.61 Å, r²SCAN is off by 21% (the mark was a third), with the right sign in 219 of the 222 over 0.1 Å.", "doubts": ["All the methods lack spin–orbit coupling, which is strong in W. In rough tests of six pairs with W, Pt, Pb or Bi (smeared r²SCAN without spin, in the double-zeta basis), it raised the repulsion by 8 to 48% at 2 to 5 eV, and moved it by up to 5% near 35 eV, and by at most 0.6% over 200 eV. So the last few eV are probably too low, and the free atom's spin needn't be the real one's."], "free_atoms_in_r²SCAN": {"Sn": {"spin": 2, "highest_filled_level_eV": -4.41}, "W": {"spin": 6, "highest_filled_level_eV": -4.3}}, "energies_eV": [{"distance_Å": 0.4, "r²SCAN": 8157.7, "LDA": 8136.4, "PBE0": 8152.3, "ωB97M-V": 8156.8, "Hartree–Fock": 8166.3, "ZBL": 8971.5, "Kr–C": 7849.3, "Molière": 9492.9}, {"distance_Å": 0.45, "r²SCAN": 5627.9, "LDA": 5611.6, "PBE0": 5624.3, "ωB97M-V": 5627.6, "Hartree–Fock": 5634.3, "MP2": 5633.7, "CCSD(T)": 5634.0, "ZBL": 6322.5, "Kr–C": 5463.5, "Molière": 6865.6}, {"distance_Å": 0.5, "r²SCAN": 4002.4, "LDA": 3988.7, "PBE0": 3999.7, "ωB97M-V": 4002.6, "Hartree–Fock": 4008.4, "ZBL": 4558.1, "Kr–C": 3889.3, "Molière": 5040.5}, {"distance_Å": 0.6, "r²SCAN": 2178.9, "LDA": 2168.4, "PBE0": 2177.5, "ωB97M-V": 2179.6, "Hartree–Fock": 2186.9, "ZBL": 2497.3, "Kr–C": 2078.4, "Molière": 2805.2}, {"distance_Å": 0.7, "r²SCAN": 1247.1, "LDA": 1238.7, "PBE0": 1246.3, "ωB97M-V": 1247.9, "Hartree–Fock": 1255.8, "ZBL": 1442.5, "Kr–C": 1171.3, "Molière": 1608.8}, {"distance_Å": 0.8, "r²SCAN": 732.3, "LDA": 725.7, "PBE0": 732.0, "ωB97M-V": 733.0, "Hartree–Fock": 740.2, "ZBL": 866.9, "Kr–C": 685.4, "Molière": 942.4}, {"distance_Å": 0.9, "r²SCAN": 446.1, "LDA": 440.6, "PBE0": 445.8, "ωB97M-V": 446.4, "Hartree–Fock": 452.9, "ZBL": 537.7, "Kr–C": 412.0, "Molière": 560.9}, {"distance_Å": 1.0, "r²SCAN": 282.0, "LDA": 277.2, "PBE0": 281.8, "ωB97M-V": 282.1, "Hartree–Fock": 288.2, "MP2": 280.2, "CCSD(T)": 282.0, "ZBL": 342.5, "Kr–C": 252.6, "Molière": 338.0}, {"distance_Å": 1.1, "r²SCAN": 183.1, "LDA": 178.6, "PBE0": 182.8, "ωB97M-V": 182.9, "Hartree–Fock": 189.2, "MP2": 181.3, "CCSD(T)": 183.0, "ZBL": 223.4, "Kr–C": 157.1, "Molière": 205.8}, {"distance_Å": 1.2, "r²SCAN": 120.5, "LDA": 116.4, "PBE0": 120.4, "ωB97M-V": 120.3, "Hartree–Fock": 126.4, "MP2": 118.8, "CCSD(T)": 120.4, "ZBL": 148.8, "Kr–C": 98.86, "Molière": 126.3}, {"distance_Å": 1.3, "r²SCAN": 79.35, "LDA": 75.94, "PBE0": 79.45, "ωB97M-V": 79.59, "Hartree–Fock": 85.21, "MP2": 78.16, "CCSD(T)": 79.43, "ZBL": 101.0, "Kr–C": 62.75, "Molière": 78.07}, {"distance_Å": 1.4, "r²SCAN": 52.52, "LDA": 49.32, "PBE0": 52.65, "ωB97M-V": 52.58, "Hartree–Fock": 57.96, "MP2": 51.21, "CCSD(T)": 52.29, "ZBL": 69.8, "Kr–C": 40.11, "Molière": 48.54}, {"distance_Å": 1.5, "r²SCAN": 34.31, "LDA": 31.49, "PBE0": 34.5, "ωB97M-V": 34.41, "Hartree–Fock": 39.19, "MP2": 33.14, "CCSD(T)": 34.1, "ZBL": 48.98, "Kr–C": 25.78, "Molière": 30.34}, {"distance_Å": 1.6, "r²SCAN": 22.14, "LDA": 19.73, "PBE0": 22.41, "ωB97M-V": 22.35, "Hartree–Fock": 26.35, "MP2": 21.26, "CCSD(T)": 22.01, "ZBL": 34.86, "Kr–C": 16.66, "Molière": 19.05}, {"distance_Å": 1.8, "r²SCAN": 8.084, "LDA": 6.333, "PBE0": 8.334, "ωB97M-V": 8.522, "Hartree–Fock": 11.81, "MP2": 8.023, "CCSD(T)": 8.194, "ZBL": 18.3, "Kr–C": 7.037, "Molière": 7.591}, {"distance_Å": 2.0, "r²SCAN": 1.866, "LDA": 0.347, "PBE0": 2.095, "ωB97M-V": 2.297, "Hartree–Fock": 5.039, "MP2": 2.17, "CCSD(T)": 1.971, "ZBL": 9.979, "Kr–C": 3.011, "Molière": 3.064}, {"distance_Å": 2.2, "r²SCAN": -0.672, "LDA": -2.245, "PBE0": -0.523, "ωB97M-V": -0.484, "Hartree–Fock": 1.895, "MP2": -1.155, "CCSD(T)": -0.973, "ZBL": 5.602, "Kr–C": 1.302, "Molière": 1.249}, {"distance_Å": 2.4, "r²SCAN": -1.877, "LDA": -3.217, "PBE0": -1.776, "ωB97M-V": -1.718, "Hartree–Fock": 0.487, "MP2": -1.643, "CCSD(T)": -1.959, "ZBL": 3.213, "Kr–C": 0.567, "Molière": 0.513}], "closest_approach": {"about": "The turning point of a head-on collision with that energy in the centre-of-mass frame, by interpolating each method's energies.", "values": [{"energy_eV": 1, "distance_Å": {"r²SCAN": 2.052, "LDA": 1.968, "PBE0": 2.065, "ωB97M-V": 2.074, "Hartree–Fock": 2.302, "MP2": 2.049, "CCSD(T)": 2.049, "ZBL": 2.838, "Kr–C": 2.263, "Molière": 2.25}, "formulas'_errors_in_%_of_r²SCAN's_distance": {"ZBL": 38.3, "Kr–C": 10.3, "Molière": 9.7}, "of_the_methods_but_Hartree–Fock": {"spread_in_%_of_r²SCAN's_distance": 5.2, "against_ZBL": "all stop the atoms closer together"}}, {"energy_eV": 3, "distance_Å": {"r²SCAN": 1.947, "LDA": 1.891, "PBE0": 1.958, "ωB97M-V": 1.967, "Hartree–Fock": 2.112, "MP2": 1.964, "CCSD(T)": 1.955, "ZBL": 2.425, "Kr–C": 2.001, "Molière": 2.005}, "formulas'_errors_in_%_of_r²SCAN's_distance": {"ZBL": 24.5, "Kr–C": 2.8, "Molière": 2.9}, "of_the_methods_but_Hartree–Fock": {"spread_in_%_of_r²SCAN's_distance": 3.9, "against_ZBL": "all stop the atoms closer together"}}, {"energy_eV": 10, "distance_Å": {"r²SCAN": 1.761, "LDA": 1.727, "PBE0": 1.766, "ωB97M-V": 1.769, "Hartree–Fock": 1.84, "MP2": 1.757, "CCSD(T)": 1.763, "ZBL": 1.999, "Kr–C": 1.718, "Molière": 1.74}, "formulas'_errors_in_%_of_r²SCAN's_distance": {"ZBL": 13.5, "Kr–C": -2.4, "Molière": -1.2}, "of_the_methods_but_Hartree–Fock": {"spread_in_%_of_r²SCAN's_distance": 2.4, "against_ZBL": "all stop the atoms closer together"}}, {"energy_eV": 30, "distance_Å": {"r²SCAN": 1.531, "LDA": 1.511, "PBE0": 1.533, "ωB97M-V": 1.532, "Hartree–Fock": 1.568, "MP2": 1.523, "CCSD(T)": 1.53, "ZBL": 1.645, "Kr–C": 1.466, "Molière": 1.502}, "formulas'_errors_in_%_of_r²SCAN's_distance": {"ZBL": 7.5, "Kr–C": -4.3, "Molière": -1.9}, "of_the_methods_but_Hartree–Fock": {"spread_in_%_of_r²SCAN's_distance": 1.5, "against_ZBL": "all stop the atoms closer together"}}, {"energy_eV": 100, "distance_Å": {"r²SCAN": 1.245, "LDA": 1.236, "PBE0": 1.245, "ωB97M-V": 1.245, "Hartree–Fock": 1.259, "MP2": 1.241, "CCSD(T)": 1.245, "ZBL": 1.303, "Kr–C": 1.198, "Molière": 1.248}, "formulas'_errors_in_%_of_r²SCAN's_distance": {"ZBL": 4.7, "Kr–C": -3.8, "Molière": 0.3}, "of_the_methods_but_Hartree–Fock": {"spread_in_%_of_r²SCAN's_distance": 0.7, "against_ZBL": "all stop the atoms closer together"}}, {"energy_eV": 300, "distance_Å": {"r²SCAN": 0.986, "LDA": 0.983, "PBE0": 0.986, "ωB97M-V": 0.986, "Hartree–Fock": 0.991, "ZBL": 1.03, "Kr–C": 0.964, "Molière": 1.024}, "formulas'_errors_in_%_of_r²SCAN's_distance": {"ZBL": 4.5, "Kr–C": -2.2, "Molière": 3.8}, "of_the_methods_but_Hartree–Fock": {"spread_in_%_of_r²SCAN's_distance": 0.4, "against_ZBL": "all stop the atoms closer together"}}, {"energy_eV": 1000, "distance_Å": {"r²SCAN": 0.741, "LDA": 0.739, "PBE0": 0.741, "ωB97M-V": 0.741, "Hartree–Fock": 0.742, "ZBL": 0.771, "Kr–C": 0.729, "Molière": 0.789}, "formulas'_errors_in_%_of_r²SCAN's_distance": {"ZBL": 4.1, "Kr–C": -1.6, "Molière": 6.5}, "of_the_methods_but_Hartree–Fock": {"spread_in_%_of_r²SCAN's_distance": 0.2, "against_ZBL": "all stop the atoms closer together"}}, {"energy_eV": 3000, "distance_Å": {"r²SCAN": 0.546, "LDA": 0.545, "PBE0": 0.546, "ωB97M-V": 0.546, "Hartree–Fock": 0.546, "ZBL": 0.568, "Kr–C": 0.54, "Molière": 0.588}, "formulas'_errors_in_%_of_r²SCAN's_distance": {"ZBL": 4.1, "Kr–C": -1.0, "Molière": 7.8}, "of_the_methods_but_Hartree–Fock": {"spread_in_%_of_r²SCAN's_distance": 0.1, "against_ZBL": "all stop the atoms closer together"}}]}, "momentum_transfer_cross_section": {"about": "The classical scattering integral of 1 − cos θ over the impact area, at that energy in the centre-of-mass frame, by our own quadrature. A calculated curve counts only where it's positive, so the pair's attraction is left out. The nuclear stopping is the energy that the moving atom loses to one at rest, integrated over the impact area, and so is that area times half its loss in a head-on collision. It's for the elements' mean masses, and leaves out electronic stopping.", "values": [{"energy_eV": 100, "area_Å²": {"r²SCAN": 5.59, "LDA": 5.49, "PBE0": 5.59, "ωB97M-V": 5.58, "Hartree–Fock": 5.73, "MP2": 5.54, "CCSD(T)": 5.58, "ZBL": 6.12, "Kr–C": 5.08, "Molière": 5.45}, "formulas'_errors_in_%_of_r²SCAN's_area": {"ZBL": 9.5, "Kr–C": -9.1, "Molière": -2.4}, "nuclear_stopping": {"Sn on W": {"energy_in_the_laboratory_eV": 165, "eV_Å²": {"r²SCAN": 438.0, "ZBL": 480.0}}, "W on Sn": {"energy_in_the_laboratory_eV": 255, "eV_Å²": {"r²SCAN": 679.0, "ZBL": 743.0}}}}, {"energy_eV": 300, "area_Å²": {"r²SCAN": 3.6, "LDA": 3.57, "PBE0": 3.6, "ωB97M-V": 3.6, "Hartree–Fock": 3.64, "ZBL": 3.89, "Kr–C": 3.38, "Molière": 3.75}, "formulas'_errors_in_%_of_r²SCAN's_area": {"ZBL": 8.1, "Kr–C": -6.2, "Molière": 4.3}, "nuclear_stopping": {"Sn on W": {"energy_in_the_laboratory_eV": 494, "eV_Å²": {"r²SCAN": 847.0, "ZBL": 916.0}}, "W on Sn": {"energy_in_the_laboratory_eV": 765, "eV_Å²": {"r²SCAN": 1310.0, "ZBL": 1420.0}}}}, {"energy_eV": 1000, "area_Å²": {"r²SCAN": 2.06, "LDA": 2.06, "PBE0": 2.06, "ωB97M-V": 2.06, "Hartree–Fock": 2.07, "ZBL": 2.24, "Kr–C": 2.0, "Molière": 2.31}, "formulas'_errors_in_%_of_r²SCAN's_area": {"ZBL": 8.6, "Kr–C": -3.3, "Molière": 11.8}, "nuclear_stopping": {"Sn on W": {"energy_in_the_laboratory_eV": 1646, "eV_Å²": {"r²SCAN": 1620.0, "ZBL": 1760.0}}, "W on Sn": {"energy_in_the_laboratory_eV": 2549, "eV_Å²": {"r²SCAN": 2510.0, "ZBL": 2720.0}}}}, {"energy_eV": 3000, "area_Å²": {"r²SCAN": 1.17, "LDA": 1.16, "PBE0": 1.17, "ωB97M-V": 1.17, "Hartree–Fock": 1.17, "ZBL": 1.26, "Kr–C": 1.14, "Molière": 1.35}, "formulas'_errors_in_%_of_r²SCAN's_area": {"ZBL": 8.1, "Kr–C": -2.6, "Molière": 15.4}, "nuclear_stopping": {"Sn on W": {"energy_in_the_laboratory_eV": 4937, "eV_Å²": {"r²SCAN": 2750.0, "ZBL": 2970.0}}, "W on Sn": {"energy_in_the_laboratory_eV": 7646, "eV_Å²": {"r²SCAN": 4250.0, "ZBL": 4600.0}}}}]}, "electronic_states": {"about": "In r²SCAN. The screening is the energy as a share of the bare nuclei's repulsion. The spin is the excess of electrons with one spin over those with the other, or 2S. Where S² is well over S(S + 1), the determinant mixes several spin states, and its spin needn't be the true ground state's. Other methods' spins are given where their lowest configuration's differs. A dipole is positive if the second atom's end is. The next configuration's energy is over the lowest's, and is given only where one that was run lies within 1 eV. It has to differ in its numbers of σ, π, δ or φ electrons, or of doubly filled orbitals.", "values": [{"distance_Å": 0.4, "screening": 0.0612, "electrons": "43 σ, 51 π, 24 δ, 6 φ", "spin": 4, "S²": 6.01, "highest_filled_level_eV": -4.61, "dipole_D": 0.57, "next_configuration_eV": 0.25, "starts_tried": 20}, {"distance_Å": 0.45, "screening": 0.0475, "electrons": "43 σ, 52 π, 24 δ, 5 φ", "spin": 2, "S²": 2.0, "highest_filled_level_eV": -4.89, "dipole_D": 2.8, "next_configuration_eV": 0.7, "starts_tried": 14}, {"distance_Å": 0.5, "screening": 0.0376, "electrons": "44 σ, 52 π, 24 δ, 4 φ", "spin": 0, "S²": 0.85, "highest_filled_level_eV": -4.95, "dipole_D": 1.4, "starts_tried": 12}, {"distance_Å": 0.6, "screening": 0.0245, "electrons": "44 σ, 52 π, 24 δ, 4 φ", "spin": 0, "S²": 0.0, "highest_filled_level_eV": -5.85, "dipole_D": 4.97, "next_configuration_eV": 0.78, "starts_tried": 9}, {"distance_Å": 0.7, "screening": 0.0164, "electrons": "44 σ, 52 π, 24 δ, 4 φ", "spin": 0, "S²": 0.0, "highest_filled_level_eV": -5.42, "dipole_D": 5.16, "next_configuration_eV": 0.98, "starts_tried": 8}, {"distance_Å": 0.8, "screening": 0.011, "electrons": "44 σ, 52 π, 24 δ, 4 φ", "spin": 0, "S²": 0.0, "highest_filled_level_eV": -5.18, "dipole_D": 5.14, "next_configuration_eV": 0.95, "starts_tried": 12}, {"distance_Å": 0.9, "screening": 0.00753, "electrons": "44 σ, 52 π, 24 δ, 4 φ", "spin": 0, "S²": 0.0, "highest_filled_level_eV": -5.04, "dipole_D": 5.36, "next_configuration_eV": 0.8, "starts_tried": 11}, {"distance_Å": 1.0, "screening": 0.00529, "electrons": "44 σ, 52 π, 24 δ, 4 φ", "spin": 0, "S²": 0.0, "highest_filled_level_eV": -4.95, "dipole_D": 5.51, "next_configuration_eV": 0.64, "starts_tried": 14}, {"distance_Å": 1.1, "screening": 0.00378, "electrons": "44 σ, 52 π, 24 δ, 4 φ", "spin": 0, "S²": 0.0, "highest_filled_level_eV": -4.94, "dipole_D": 5.16, "next_configuration_eV": 0.63, "starts_tried": 15}, {"distance_Å": 1.2, "screening": 0.00271, "electrons": "45 σ, 52 π, 23 δ, 4 φ", "spin": 2, "S²": 2.02, "highest_filled_level_eV": -5.26, "dipole_D": 2.5, "spin_in_other_methods": {"LDA": 0, "PBE0": 0, "ωB97M-V": 0, "MP2": 0, "CCSD(T)": 0}, "next_configuration_eV": 0.17, "starts_tried": 41}, {"distance_Å": 1.3, "screening": 0.00194, "electrons": "45 σ, 52 π, 23 δ, 4 φ", "spin": 2, "S²": 2.03, "highest_filled_level_eV": -4.74, "dipole_D": 2.17, "next_configuration_eV": 0.82, "starts_tried": 34}, {"distance_Å": 1.4, "screening": 0.00138, "electrons": "45 σ, 52 π, 23 δ, 4 φ", "spin": 2, "S²": 2.02, "highest_filled_level_eV": -3.94, "dipole_D": 1.81, "spin_in_other_methods": {"Hartree–Fock": 4}, "next_configuration_eV": 0.02, "starts_tried": 36}, {"distance_Å": 1.5, "screening": 0.000966, "electrons": "46 σ, 52 π, 22 δ, 4 φ", "spin": 2, "S²": 2.43, "highest_filled_level_eV": -4.43, "dipole_D": 0.05, "spin_in_other_methods": {"Hartree–Fock": 4}, "next_configuration_eV": 0.4, "starts_tried": 35}, {"distance_Å": 1.6, "screening": 0.000665, "electrons": "46 σ, 52 π, 22 δ, 4 φ", "spin": 4, "S²": 6.06, "highest_filled_level_eV": -4.17, "dipole_D": 0.53, "spin_in_other_methods": {"LDA": 2, "PBE0": 2, "ωB97M-V": 2, "MP2": 2, "CCSD(T)": 2}, "next_configuration_eV": 0.01, "starts_tried": 33}, {"distance_Å": 1.8, "screening": 0.000273, "electrons": "46 σ, 52 π, 22 δ, 4 φ", "spin": 4, "S²": 6.1, "highest_filled_level_eV": -4.83, "dipole_D": 1.21, "next_configuration_eV": 0.92, "starts_tried": 36}, {"distance_Å": 2.0, "screening": 7e-05, "electrons": "46 σ, 52 π, 22 δ, 4 φ", "spin": 4, "S²": 6.19, "highest_filled_level_eV": -4.63, "dipole_D": 1.59, "next_configuration_eV": 0.43, "starts_tried": 36}, {"distance_Å": 2.2, "screening": -2.78e-05, "electrons": "46 σ, 52 π, 22 δ, 4 φ", "spin": 4, "S²": 6.43, "highest_filled_level_eV": -4.55, "dipole_D": 1.83, "spin_in_other_methods": {"LDA": 2, "MP2": 2, "CCSD(T)": 2}, "next_configuration_eV": 0.04, "starts_tried": 35}, {"distance_Å": 2.4, "screening": -8.46e-05, "electrons": "47 σ, 51 π, 22 δ, 4 φ", "spin": 4, "S²": 6.3, "highest_filled_level_eV": -4.48, "dipole_D": 1.92, "next_configuration_eV": 0.37, "starts_tried": 39}]}, "convergence_with_the_basis": [{"distance_Å": 0.5, "r²SCAN_eV": {"double_zeta": 4039.0, "triple_zeta": 4002.4, "quadruple_zeta": 3990.4}, "triple_over_quadruple_in_%": 0.3}, {"distance_Å": 1.0, "r²SCAN_eV": {"double_zeta": 288.3, "triple_zeta": 282.0, "quadruple_zeta": 280.1}, "triple_over_quadruple_in_%": 0.7}, {"distance_Å": 1.5, "r²SCAN_eV": {"double_zeta": 34.82, "triple_zeta": 34.31, "quadruple_zeta": 34.02}, "triple_over_quadruple_in_%": 0.9}, {"distance_Å": 2.0, "r²SCAN_eV": {"double_zeta": 1.952, "triple_zeta": 1.866, "quadruple_zeta": 1.834}, "triple_over_quadruple_in_%": 1.8}], "against_VASP": {"about": "How close VASP's PAW files can come. These are other runs than those above: r²SCAN without spin and with Fermi smearing of 0.3 eV, for the pair and its atoms, so that both codes treat spin and occupations alike. The values are free energies. VASP had its PBE-made files, a cubic box of 11 Å and the stated cutoff. Its error is against PySCF with all electrons, and includes those of its frozen cores, its overlapping spheres, its cutoff and its box, and that of PySCF's basis. The box's reached 3.5% in tests with Cs, at 3 eV. VASP's error is given as a percentage only where the all-electron repulsion is over 3 eV. A null is a run that didn't converge or finish, as VASP's may not where its spheres overlap far.", "values": [{"distance_Å": 1.1, "all_electrons_eV": 180.3, "VASP_eV": {"Sn and W at 400 eV": 50.95, "Sn_d and W_sv at 400 eV": 125.2, "Sn_sv_GW and W_sv_GW at 900 eV": 198.6}, "error_in_%": {"Sn and W at 400 eV": -71.7, "Sn_d and W_sv at 400 eV": -30.6, "Sn_sv_GW and W_sv_GW at 900 eV": 10.1}}, {"distance_Å": 1.2, "all_electrons_eV": 117.7, "VASP_eV": {"Sn and W at 400 eV": 38.95, "Sn_d and W_sv at 400 eV": 83.61, "Sn_sv_GW and W_sv_GW at 900 eV": 125.7}, "error_in_%": {"Sn and W at 400 eV": -66.9, "Sn_d and W_sv at 400 eV": -29.0, "Sn_sv_GW and W_sv_GW at 900 eV": 6.8}}, {"distance_Å": 1.3, "all_electrons_eV": 76.95, "VASP_eV": {"Sn and W at 400 eV": 29.3, "Sn_d and W_sv at 400 eV": 56.68, "Sn_sv_GW and W_sv_GW at 900 eV": 80.1}, "error_in_%": {"Sn and W at 400 eV": -61.9, "Sn_d and W_sv at 400 eV": -26.3, "Sn_sv_GW and W_sv_GW at 900 eV": 4.1}}, {"distance_Å": 1.4, "all_electrons_eV": 50.09, "VASP_eV": {"Sn and W at 400 eV": 21.62, "Sn_d and W_sv at 400 eV": 38.81, "Sn_sv_GW and W_sv_GW at 900 eV": 51.28}, "error_in_%": {"Sn and W at 400 eV": -56.8, "Sn_d and W_sv at 400 eV": -22.5, "Sn_sv_GW and W_sv_GW at 900 eV": 2.4}}, {"distance_Å": 1.5, "all_electrons_eV": 32.26, "VASP_eV": {"Sn and W at 400 eV": 15.6, "Sn_d and W_sv at 400 eV": 26.55, "Sn_sv_GW and W_sv_GW at 900 eV": 32.76}, "error_in_%": {"Sn and W at 400 eV": -51.6, "Sn_d and W_sv at 400 eV": -17.7, "Sn_sv_GW and W_sv_GW at 900 eV": 1.6}}, {"distance_Å": 1.6, "all_electrons_eV": 20.36, "VASP_eV": {"Sn and W at 400 eV": 10.81, "Sn_d and W_sv at 400 eV": 17.8, "Sn_sv_GW and W_sv_GW at 900 eV": 20.61}, "error_in_%": {"Sn and W at 400 eV": -46.9, "Sn_d and W_sv at 400 eV": -12.5, "Sn_sv_GW and W_sv_GW at 900 eV": 1.2}}, {"distance_Å": 1.8, "all_electrons_eV": 6.635, "VASP_eV": {"Sn and W at 400 eV": 3.738, "Sn_d and W_sv at 400 eV": 6.403, "Sn_sv_GW and W_sv_GW at 900 eV": 6.686}, "error_in_%": {"Sn and W at 400 eV": -43.7, "Sn_d and W_sv at 400 eV": -3.5, "Sn_sv_GW and W_sv_GW at 900 eV": 0.8}}, {"distance_Å": 2.0, "all_electrons_eV": 0.163, "VASP_eV": {"Sn and W at 400 eV": -0.656, "Sn_d and W_sv at 400 eV": 0.216, "Sn_sv_GW and W_sv_GW at 900 eV": 0.155}}, {"distance_Å": 2.2, "all_electrons_eV": -2.598, "VASP_eV": {"Sn and W at 400 eV": -2.84, "Sn_d and W_sv at 400 eV": -2.573, "Sn_sv_GW and W_sv_GW at 900 eV": -2.61}}, {"distance_Å": 2.4, "all_electrons_eV": -3.503, "VASP_eV": {"Sn and W at 400 eV": -3.578, "Sn_d and W_sv at 400 eV": -3.486, "Sn_sv_GW and W_sv_GW at 900 eV": -3.507}}]}, "run_times": ["a free atom's levels in PySCF, in r²SCAN and then Hartree–Fock, to choose its frozen core, 2 runs (1 atoms): 9 to 18 s each on 16 vCPUs (AMD EPYC).", "all-electron runs of a free atom in PySCF: a search of its configurations in r²SCAN, and then LDA, PBE0, ωB97M-V, Hartree–Fock, MP2 and CCSD(T), 2 runs (1 atoms): 31 to 366 s each on 16 vCPUs (AMD EPYC, Intel Xeon).", "all-electron runs of the pair at each distance in PySCF: a search of its configurations in r²SCAN, and then LDA, PBE0, ωB97M-V, Hartree–Fock, MP2 and CCSD(T) (2 atoms): 10,830 s on 32 vCPUs (Intel Xeon).", "a search of the pair's configurations, in all-electron Hartree–Fock in PySCF (2 atoms): 4,424 s on 32 vCPUs (AMD EPYC).", "all-electron runs of a free atom in PySCF, from each high-spin filling of its s and d orbitals: r²SCAN, LDA, PBE0, ωB97M-V, Hartree–Fock, MP2 and CCSD(T) (1 atoms): 236 s on 16 vCPUs (Intel Xeon).", "all-electron r²SCAN single points without spin in PySCF, of the pair and its atoms (2 atoms): 434 s on 16 vCPUs (AMD EPYC)."]}